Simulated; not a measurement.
{"formula": "HfZn2", "space_group": "Fd-3m", "property": "relaxed structure and ground state", "method": {"name": "vdW-DF2", "program": "VASP 6.6.1", "in_general": "The crystal is relaxed with density functional theory in VASP, a plane-wave PAW code, using vdW-DF2, a nonlocal van der Waals functional, with spin. DFT starts from a learned potential's guess (PET-MAD or PET-OMat) where that lies near the starting structure, and from the starting structure too where the guess goes far. A few collinear magnetic orders are tried wherever a moment survives, and the relaxation keeps the starting symmetry unless such an order lowers it. All this is at 0 K, for perfectly ordered crystals, without zero-point energy, spin–orbit coupling or a Hubbard U. VASP gives the energies, forces and stresses, and our own optimiser moves the atoms and the cell, with the stress corrected for the finite cutoff."}, "caution": "Some of these results are doubtful; see the notes after them.", "values": {"volume_Å3_per_atom": 17.7, "density_g_per_cm3": 9.67, "formation_energy_eV_per_atom": -0.09, "band_gap_eV": 0.0, "magnetic_order": "ferromagnetic", "net_spin_moment_μB_per_formula_unit": 0.59, "largest_atomic_spin_moment_μB": 0.33}, "structure": {"origin_choice": 2, "cell": {"a": 7.517}, "sites": [["Hf", "8a", 0.125, 0.125, 0.125], ["Zn", "16d", 0.5, 0.5, 0.5]], "relaxed_in": "vdW-DF2", "starting_structure": "a measured one from the Crystallography Open Database", "before_relaxation": {"space_group": "Fd-3m", "origin_choice": 2, "cell": {"a": 7.32}, "sites": [["Hf", "8a", 0.125, 0.125, 0.125], ["Zn", "16d", 0.5, 0.5, 0.5]]}}, "measured": ["Measured at an unlisted temperature: a = 7.320 Å (Zeitschrift für Naturforschung B 36, 1547, 1981; COD 7221109). The relaxed volume is 8.3% larger."], "notes_on_the_results": {"notes": ["Relaxed HfZn₂: space group Fd-3m, 6 atoms in the primitive cell, 17.70 Å³ per atom, 9.67 g/cm³", "Neighbours: Hf has 12 Zn at 3.12 Å and 4 Hf at 3.25 Å. Zn has 6 Zn at 2.66 Å and 6 Hf at 3.12 Å [icosahedron].", "Formation energy: −0.090 eV per atom, from hcp Hf (space group P6_3/mmc) and hcp Zn (space group P6_3/mmc).", "Magnetism: ferromagnetic, with a net moment of 0.59 μB per formula unit (μ₀M = 0.129 T). The moments within atomic spheres, whose radii are about 0.4 of each atom's shortest bond and so grow with it, are Hf 0.33 μB. DFT often gives a metal weak moments that the real one lacks, so these may not be real.", "This is the lowest state found from seven collinear starts. On the structure relaxed from parallel spins, rougher runs with fewer k-points give the states these energies in meV per Hf, by the share of Hf–Hf pairs that are opposed: parallel, 0; 1/4 at 3.25 Å and 3/4 at 6.23 Å (0.2 μB on Hf), +9.0; 1/4 at 3.25 Å and 7/12 at 6.23 Å (0.2 μB on Hf), +11.1; no moments, +12.7. With each relaxed and with the full k-points, the best other state lies 8.7 meV per Hf higher.", "Band gap (vdW-DF2): none, so it is a metal. The density of states at the Fermi level, averaged over about 0.1 eV, is 0.94 per eV per atom. Its spin polarisation is 29%, in favour of the minority spin."]}, "run_times": {"this_calculation": ["VASP, vdW-DF2 single point, 11 runs: from 27 s (6 atoms, 4×4×4 k-mesh, spin-polarised, light settings) to 8.0 min (12 atoms, 256 k-points, spin-polarised) on 16 vCPUs, summing to 20 min.", "VASP, vdW-DF2 single point (24 atoms, 108 k-points, spin-polarised, light settings): 6.6 min on 32 vCPUs (Intel Xeon).", "The learned potential PET-OMat, finite-difference Hessian to precondition DFT's relaxation, 2 runs: 11 s (6 atoms) and 13 s (12 atoms) on 4 vCPUs (AMD EPYC).", "VASP, vdW-DF2 relaxation, 2 runs (spin-polarised, 3 steps): 2.1 min (6 atoms, 6×6×6 k-mesh) and 16 min (12 atoms, 256 k-points) on 16 vCPUs (AMD EPYC).", "VASP, vdW-DF2 single point with band energies (6 atoms, 8×8×8 k-mesh, bands at 45 k-points, spin-polarised): 2.3 min on 16 vCPUs (Intel Xeon).", "Together these used 14 vCPU-hours."]}}